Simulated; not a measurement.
{"formula": "GaAlO3", "space_group": "R32", "property": "barrier to an ion's migration", "of": {"ion": "Al", "charge": 3, "mechanism": "vacancy", "path": "the easiest"}, "method": {"name": "r²SCAN in a supercell, on paths from nudged elastic bands in the learned potential PET-MAD", "program": "Our DFT code, with UPET 0.3.1 and ASE 3.30 for the paths"}, "notes": ["The barrier is the least energy, above the lowest form of one isolated vacancy, at which the hops that were found join into an endless path. The energy to make the vacancy, its binding to other defects, and zero-point motion are left out.", "The supercell has 80 atoms and repeats every 9.8 Å, with the crystal's lattice held. The vacancy is made by removing Al³⁺, against a uniform background charge, so no polaron goes with it. A real vacancy may take a lower charge than that.", "The potential's own figures and the size corrections come from structures that the learned potential PET-MAD relaxed and DFT didn't. The potential was trained on r²SCAN, and has no notion of charge.", "Each energy has its own size correction, for the strain between the defect and its periodic copies, which the potential finds in a cell of 320 atoms. By a sum over point charges, the charge's interaction with its copies makes the barrier too high by about 1.5 eV divided by the static permittivity, which wasn't calculated.", "The search follows a limited number of forms and hops, and can miss a lower path.", "Fixed settings of the search for hops, unless a run says otherwise: BFGS relaxes the defect's forms to 0.015 eV/Å or for 150 steps, whichever comes first. Each hop is first relaxed halfway along, in up to 5 of the roomiest ways past the atoms in between. Only hops that may bear on a barrier, and a few more, get a band, by one of those ways. Another way gets one only if its middle lies below that band's top, so a lower way can be missed. A band starts with 5 to 9 images between its ends, and has springs of 1 eV/Å² and the improved tangent. FIRE moves it to 0.3 eV/Å or for 25 steps, and then, with its top image climbing and looser limits for the others, to 0.04 eV/Å or for 80 steps. A band that passes a resting place is split there. A top image that hasn't settled is then moved on its own, by BFGS. A hop is given up if its ends relax to other places, if over 0.12 eV/Å is left on its top image, or if an atom jumps over 2.2 Å between images. In a larger cell BFGS relaxes each form and saddle to 0.01 eV/Å or for 110 steps, with a saddle kept from moving along its band. Any band still running 120 minutes into the search is stopped, and so is any relaxation at 180 minutes.", "Fixed settings of DFT's correction of a hop: it takes up to 10 quasi-Newton steps, which start from the potential's force constants and move no atom over 0.2 Å. They end once the next is predicted to change the energy by under 0.02 eV, or 0.06 after the last that is allowed, and that change is added. A saddle whose first forces reach 0.15 eV/Å (rms) is also tested by a step off it, if any step is left.", "The remaining notes are on the crystal's structure and ground state.", "The gap in r²SCAN is typically 20 to 30% too narrow, by our tests."], "caution": "Some of these results are doubtful; see the notes after them.", "structure": {"cell": {"a": 4.876, "c": 13.212}, "sites": [["Ga", "6c", 0, 0, 0.1043], ["Al", "6c", 0, 0, 0.3971], ["O", "9d", 0.3165, 0, 0], ["O", "9e", 0.7055, 0, 0.5]], "relaxed_in": "r²SCAN", "starting_structure": "an ordered model of a disordered alloy, made by putting other elements into a structure from the Materials Project or the Crystallography Open Database and relaxing it with the learned potential PET-OMat"}, "values": {"barrier_by_its_own_sites_alone_eV": 1.53, "path_crosses_the_crystal": "in the ab plane", "hops_calculated_in_DFT": [{"between": "two Al sites", "length_Å": 3.28, "saddle_above_the_lowest_form_eV": 1.53}], "neighbours_of_the_moving_ion": {"at_the_limiting_saddle": "3 O at 1.66 to 1.79 Å", "nearest_other_atom_there": "O at 2.20 Å", "nearest_O_there_had_they_not_moved": "1.45 to 1.78 Å", "nearest_O_when_it_is_on_its_lattice_site": "6 at 1.87 to 1.98 Å"}, "size_correction_in_the_barrier_eV": -0.28, "by_the_learned_potential_alone": {"barrier_by_its_own_sites_alone_eV": 1.57, "energies_along_the_limiting_hop_without_size_correction_eV": [0.0, 0.87, 1.85, 1.63, 1.54, 1.62, 1.85, 0.89, 0.01], "limiting_hop_bows_by_Å": 0.5}}, "ground_state": {"method": "r²SCAN", "program": "our DFT code", "energy_above_hull_meV_per_atom": 20, "magnetic_order": "none"}, "repeats": [{"of": "a search for hops corrected by DFT", "report": ["Barrier for Al by vacancies, with the same supercell, vacancy and saddle calculated again in VASP: 1.57 eV. The barrier includes the same −0.28 eV for the cell's size, from structures that the potential relaxed and DFT didn't. Whether the vacancy gives up its charge to the crystal's bands was tested only in our DFT code.", "Only the lowest vacancy and the limiting saddle were repeated. The hops, and any correction for the cell's size, come from structures that the potential relaxed and DFT didn't."]}], "notes_on_the_results": {"notes": ["Only hops between Al's own sites were tried, and the limiting one is 3.28 Å long, while Ga has like sites 2.87 Å from them. A path by way of those is probably lower, so this needn't be Al's real barrier. In three zinc-blende alloys, an ion's barrier by such long hops was 1.7 to 2.3 times that by short ones, at a composition where it had most of the sites.", "In the potential, and before any correction for the cell's size, the limiting hop has a resting place on the way, 0.31 eV below the saddle.", "On the potential's vacancy and saddle, r²SCAN found forces of 0.56 eV/Å (rms). Relaxing them in r²SCAN moved atoms by up to 0.06 Å. That took 3 steps for the vacancy and 4 steps for the saddle.", "Of 2 candidate hops, the potential has a finished band for each. With no correction for the cell's size, it has the limiting hop's top at 1.85 eV. The lowest hop that this calculation left to the potential is one of 2.72 Å along c, with its top at 2.53 eV.", "Joining hops into one network in all three directions takes 1.99 eV, by a calculation that rests partly on structures which only the potential relaxed.", "In the supercell the potential has 1.85 eV for the saddle that limits its own easiest path, and on the same structures, with no atom moved, a second potential, PET-OMat, has 2.02 eV."]}, "run_times": {"this_property": ["The learned potential PET-MAD, relaxations and nudged elastic bands for a vacancy's hops, then single points of the smaller cell in PET-OMat (79 atoms, at least 2 paths, minima and saddles relaxed again with 319 atoms): 7.8 min on 16 vCPUs (AMD EPYC).", "The learned potential PET-MAD, finite-difference Hessian to precondition DFT's steps, 2 runs (79 atoms): 1.7 min each on 4 vCPUs (AMD EPYC).", "Our DFT code, r²SCAN single point, 10 runs (79 atoms, 1 k-point, charged cell): 18 to 22 s each on 4 vCPUs (AMD EPYC), summing to 3.4 min.", "Together these used 2.5 vCPU-hours."]}}